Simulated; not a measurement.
{"formula": "Co3RhAl4", "space_group": "P4/mmm", "property": "orbital make-up of the electronic states", "method": {"name": "r²SCAN, with Löwdin's projections of the states", "program": "our DFT code", "known_error": "In our tests on 61 crystals, our DFT code and VASP agreed within 0.05 eV on a centre and 1 point on a share nine times in ten, but another choice of orbitals often changes a share by 10 to 60% of itself, and typically moves a centre by 0.1 eV, or by 0.3 for an early metal's d and 0.7 for a metal's p."}, "notes": ["Our DFT code projects the states on free atoms' orbitals, made orthogonal by Löwdin's method, and our own script averages over energy, so counts and shares are approximate.", "A shell's centre is the mean energy of the middle 80% of its filled states, over all its element's atoms, and its marks are the means around their 10% and 90% points. Its count includes its share of the bonds, so a formally empty shell has one too.", "Energies are from the Fermi level, and states are counted down to −12 eV, or −17 for Al 3p. A shell may have gaps between its marks, so its centre is a mean and needn't be a level. Weight in a distant band can pull a mark far out, and the centre too.", "Densities of states are of both spins, and are converged to about 5%, except beside narrow peaks and in dips. Those at the Fermi level are averaged over about 0.1 eV, so beside a steep edge they take in its tail.", "The rest of the states lies in shells that aren't named, such as most elements' outer s, or in no orbital, as between the atoms. Most metals' empty p shells aren't projected on, so their neighbours' counts and shares take in part of that weight.", "The remaining notes are on the crystal's structure and ground state.", "r²SCAN puts the magnetic metals Cr, Fe and Co too low in energy beside many of their compounds, so one that has been made can seem unstable, most of all where that element is among its competing phases.", "r²SCAN can give a metal moments that are too large, or that the real one lacks, and can choose the wrong order."], "structure": {"cell": {"a": 2.887, "c": 11.376}, "sites": [["Co", "1a", 0, 0, 0], ["Co", "2g", 0, 0, 0.2441], ["Rh", "1b", 0, 0, 0.5], ["Al", "2h", 0.5, 0.5, 0.1219], ["Al", "2h", 0.5, 0.5, 0.3645]], "relaxed_in": "r²SCAN", "starting_structure": "a calculated one from the Alexandria database"}, "values": {"filled_shells": {"Co 3d": {"electrons_per_atom": 8.1, "centre_eV": -1.89, "lower_mark_eV": -3.9, "upper_mark_eV": -0.9}, "Rh 4d": {"electrons_per_atom": 8.5, "centre_eV": -3.38, "lower_mark_eV": -5.8, "upper_mark_eV": -1.6}, "Al 3p": {"electrons_per_atom": 2.3, "centre_eV": -4.37, "lower_mark_eV": -8.2, "upper_mark_eV": -1.5}}, "states_at_the_fermi_level_per_eV_per_atom": 0.22, "mean_states_per_eV_per_atom_in_ranges_from_the_fermi_level": {"−1.5 to 0 eV": 0.98, "−0.3 to 0 eV": 0.28, "0 to 0.3 eV": 0.21, "0 to 1.5 eV": 0.4}, "shares_at_the_fermi_level_percent": {"Co 3d": 58, "Al 3p": 22, "Rh 4d": 8, "the rest": 11}, "states_at_the_fermi_level_per_eV_per_atom_of_its_element": {"Co 3d": 0.35, "Rh 4d": 0.15, "Al 3p": 0.1}}, "ground_state": {"method": "r²SCAN", "program": "our DFT code", "energy_above_hull_meV_per_atom": 7, "magnetic_order": "ferrimagnetic", "kind_of_order_is_decided_in_this_method": false}, "notes_on_the_results": {"notes": ["Within 1.5 eV of the Fermi level the density of states, per eV and atom and averaged over about 0.1 eV, is highest (2.25) at the lower end of that range. Within 1.5 eV of the Fermi level it is lowest (0.21) at +0.25 eV."]}, "run_times": {"this_property": ["Our DFT code, r²SCAN single point with density of states (8 atoms, 432 k-points, 3,174-point k-mesh for the density of states, spin-polarised): 29 s on 16 vCPUs (AMD EPYC)."]}}